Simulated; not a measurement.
{"property": "adsorption energy", "adsorbate": "O3", "adsorbate_name": "ozone", "adsorbate_formula": "O3", "surface": "bare C54-TiSi₂(001)", "series": ["Adsorption of oxidants on bare C54-TiSi₂(001), changing the oxidant", "Adsorption of O3 on bare silicides and aluminides, changing the compound"], "definition": "The energy of the slab with one adsorbate, less those of the relaxed clean slab and the free adsorbate, so that a negative one means binding. It has no zero-point, thermal or spin–orbit term.", "method": "Plane-wave PAW DFT, with a dipole correction and Gaussian smearing of 0.2 eV, extrapolated to none. r²SCAN+rVV10 relaxed the slabs at a cutoff of 570 eV with a shifted 2×2 mesh, and their energies are single points with a Γ-centred 3×3 mesh. rev-vdW-DF2, vdW-DF2 and optB88-vdW each relaxed the lowest structure and its references again, with no search of its own (so a looser form may be lower in it) and with the slab scaled to its own lattice, at 510 eV (570 for vdW-DF2 and optB88-vdW). The free adsorbate is in a box, at Γ with 0.01 eV of smearing. The DFT code's cutoffs are the middle of a smooth edge, and its single points have its search for lower electronic states. The slab's runs have no spin.", "slab": "The slab was cut from the bulk crystal, with 4 atomic layers. The lowest 2 are held at the bulk's places. Its cell has 32 Ti and 64 Si, and one adsorbate on one side, which is 0.64 per nm².", "search": "The learned potential PET-MAD with D3 and another learned potential proposed poses from 208 starts and 24 further moves. DFT took a few steps in 9 trials, and went on to relax 4. The search was for the whole molecule, and didn't look for its reactions, whose products may lie much lower. Starts were put in contact, so a barrier may lie between the gas and a structure here.", "known_errors": "This sort of face wasn't checked against measurements. On others r²SCAN+rVV10 mostly bound small adsorbates too strongly, with mean errors of 23% for atoms, radicals and CO on bare metals, 31% for other molecules there and 41% on bare conducting compounds. Against the RPA on its own structures, on Cu, Ru, Mo and TiN, r²SCAN+rVV10 bound molecules more strongly by 0.42 eV on average (44%, in 38 cases), and atoms and radicals by 0.45 eV (12%, in 17). rev-vdW-DF2 did so by 21% and 13%. In 70 random cases, two searches that were at least as thorough as this one differed by over 0.05 eV in five (by up to 1.2 eV, or about 50%), and in a sixth only one of them found a minimum with the molecule whole. So a lower structure is missed in a few per cent or more. In 25 cases, 1.3 to 2 times the area moved the energy by 0.02 eV on average (1%), and 0.19 at most. On ten metallic faces two more held layers moved CO's and O's energies by 0.06 eV on average (2%), and by 0.13 at most.", "notes": ["This four-layer slab takes a slight (2×1) distortion, which is calculated and not a measured one.", "The energies here count from a higher, metastable form."], "outcome": "No start stayed whole when DFT relaxed it, even one that began with no bond to the surface, so there is no value for the whole adsorbate. The rest is for the lowest product of those starts or of the same at other sites, which needn't be the lowest that there is.", "energy_of_that_product_eV": {"r²SCAN+rVV10": -14.66, "rev-vdW-DF2": -13.61, "vdW-DF2": null, "optB88-vdW": -14.41}, "why_null": {"vdW-DF2": "The slab doesn't keep its form in that functional, where atoms of the clean one moved by up to 1.1 Å."}, "agreement": "The 3 functionals agree on the sign. They span 1.05 eV, or 7% of r²SCAN+rVV10's value.", "in_r²SCAN+rVV10": {"geometry": {"about": "A bond here is a distance within 0.4 Å of the sum of two covalent radii, or 0.3 Å with H.", "binding": "It is split into 3 × O (bonded to the surface's Si and Ti). Within the adsorbate 2 O–O bonds opened. Within the slab 5 Si–Ti and 3 Si–Si bonds opened and 1 Si–Ti and 1 Si–Si bonds formed.", "bonds_to_the_surface": {"adsorbate O (which had bonds to 1 O) to surface Ti": {"ang": [1.86, 2.17], "bond_index_ICOBI": [0.85, 0.33]}, "adsorbate O (which had bonds to 2 O) to surface Ti": {"ang": [1.91], "bond_index_ICOBI": [0.71]}, "adsorbate O (which had bonds to 2 O) to surface Si": {"ang": [1.61], "bond_index_ICOBI": [0.86]}, "adsorbate O (which had bonds to 1 O) to surface Si": {"ang": [1.63, 1.71, 1.74], "bond_index_ICOBI": [0.8, 0.63, 0.6]}}, "height_of_its_lowest_O_over_the_outermost_Si_and_Ti_ang": 0.81, "largest_move_in_the_slab_but_for_H_ang": {"Si": 1.5}, "shortest_distance_to_its_periodic_images_ang": 9.9}, "rVV10's_term_within_the_whole_eV": -0.11, "bader_charges_e": {"net_on_the_adsorbate's_atoms": -4.6, "at_its_closest_bonds_before_and_after": {"adsorbate O (which had bonds to 2 O)": [0.23, -1.48], "surface Ti": [1.23, 1.53], "adsorbate O (which had bonds to 1 O)": [-0.12, -1.46], "surface Si": [-0.66, 2.53]}}, "dipole_of_the_free_adsorbate_debye": 0.65, "work_function_clean_and_covered_eV": [3.84, 4.29], "d_band_centre_of_the_clean_site_from_the_fermi_level_eV": {"Ti": 0.96}, "other_relaxed_structures": [{"binding": "It is split into 3 × O (bonded to the surface's Si and Ti). Within the adsorbate 2 O–O bonds opened.", "energy_from_the_same_zero_eV": -14.44}], "structure": {"about": "In Å, from the slab's nearest atom, with z along the outward normal.", "cell_ang": [[12.547, 0.0, 0.0], [-1.763, 12.492, 0.0], [0.0, 0.0, 23.0]], "adsorbate": ["O 1.26 1.08 0.38", "O -1.40 0.63 0.50", "O 0.41 -1.40 0.74"], "nearest_atoms_of_the_slab": ["Si 0.00 0.00 0.00", "Si 2.67 0.78 -0.60", "Ti 1.01 -2.86 -0.24", "Ti -2.82 1.46 -0.46", "Ti 1.45 3.03 -0.55", "Si -3.53 -0.98 -0.92", "Si 1.87 1.73 -2.66", "Si -1.21 3.71 -0.61", "Si 0.12 -0.44 -2.38", "Si -2.40 0.18 -2.68", "Si -1.43 -3.95 -0.57", "Si 4.17 2.66 -0.47", "Si 3.56 -2.21 -0.52", "Ti -0.78 2.27 -2.64", "Si -5.06 0.18 0.40", "Si 0.93 -2.89 -2.72", "Ti 2.82 -0.87 -2.61", "Si -4.55 -1.99 -2.73"]}}, "as_the_other_functionals_relaxed_it": {"rev-vdW-DF2": {"lattice_longer_by_percent": 0.6, "bond_from_its_O_to_Ti_ang": 1.87}, "optB88-vdW": {"lattice_longer_by_percent": 1.0, "bond_from_its_O_to_Ti_ang": 1.87}}, "orbital_levels_from_the_vacuum_eV": {"about": "An empty level within 1.2 eV of the vacuum is left out.", "r²SCAN+rVV10": {"free_adsorbate": {"highest_filled": -8.2, "lowest_empty": -6.0}}}, "runs_below": "They are those on the slab with its adsorbate, and any that ran out of memory. The references' had like inputs, and are left out with their warnings. The first steps were stopped after six on purpose, which the DFT code can call a failure.", "run_times": ["relaxations with a learned potential, and not DFT (99 atoms): 31 s on one shared H100.", "search for poses with the learned potential PET-MAD-S 1.6.0 and D3 (99 atoms): 432 s on 16 vCPUs (Intel Xeon).", "r²SCAN+rVV10 first steps from several poses in the DFT code, 3 runs (99 atoms): 156 to 502 s each on 8 vCPUs (AMD EPYC).", "r²SCAN+rVV10 relaxation, 3 runs (99 atoms): 126 to 727 s each on 8 vCPUs (AMD EPYC).", "run in the DFT code that needed more memory, 2 runs: 457 to 658 s each on 8 vCPUs (AMD EPYC, Intel Xeon).", "r²SCAN+rVV10 single point (99 atoms): 263 s on 16 vCPUs (AMD EPYC).", "r²SCAN+rVV10 single point (99 atoms): 285 s on 8 vCPUs (AMD EPYC).", "rev-vdW-DF2 relaxation (99 atoms): 133 s on 8 vCPUs (AMD EPYC).", "rev-vdW-DF2 single point (99 atoms): 76 s on 8 vCPUs (AMD EPYC).", "vdW-DF2 relaxation (99 atoms): 196 s on 8 vCPUs (AMD EPYC).", "vdW-DF2 single point (99 atoms): 86 s on 8 vCPUs (AMD EPYC).", "optB88-vdW relaxation (99 atoms): 148 s on 8 vCPUs (AMD EPYC).", "optB88-vdW single point (99 atoms): 76 s on 8 vCPUs (AMD EPYC)."]}